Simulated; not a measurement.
{"formula": "ReB4", "space_group": "P6_3/mmc", "property": "relaxed structure and ground state", "method": {"name": "r²SCAN+rVV10", "program": "dft", "spin_orbit_shift_from": {"band gap": "r²SCAN+rVV10+SOC", "formation energy": "r²SCAN+rVV10+SOC"}, "in_general": "The crystal is relaxed with density functional theory in a plane-wave PAW code, using r²SCAN+rVV10, with spin. That is r²SCAN, a meta-GGA functional, with the nonlocal rVV10 term for dispersion forces. DFT starts from a learned potential's guess (PET-MAD or PET-OMat) where that lies near the starting structure, and from the starting structure too where the guess goes far. A few collinear magnetic orders are tried wherever a moment survives, and the relaxation keeps the starting symmetry unless such an order lowers it. All this is at 0 K, for perfectly ordered crystals, without zero-point energy, spin–orbit coupling or a Hubbard U."}, "values": {"volume_Å3_per_atom": 7.98, "density_g_per_cm3": 9.55, "formation_energy_eV_per_atom": -0.205, "cohesive_energy_eV_per_atom": 6.85, "band_gap_eV": 0.0, "formation_energy_with_spin_orbit_eV_per_atom": -0.187, "band_gap_with_spin_orbit_eV": 0.0, "magnetic_order": "none"}, "structure": {"cell": {"a": 2.924, "c": 10.776}, "sites": [["Re", "2c", "1/3", "2/3", 0.25], ["B", "4f", "1/3", "2/3", 0.0418], ["B", "4f", "1/3", "2/3", 0.6155]], "relaxed_in": "r²SCAN+rVV10", "starting_structure": "a guess, made by putting its elements into the structure of WB4 from the Open Quantum Materials Database", "before_relaxation": {"space_group": "P6_3/mmc", "cell": {"a": 2.951, "c": 10.999}, "sites": [["Re", "2c", "1/3", "2/3", 0.25], ["B", "4f", "1/3", "2/3", 0.0454], ["B", "4f", "1/3", "2/3", 0.6109]]}}, "notes_on_the_results": {"notes": ["Relaxed ReB₄: space group P6_3/mmc, 10 atoms in the primitive cell, 7.98 Å³ per atom, 9.55 g/cm³", "Neighbours: Re has 8 B (6 at 2.22 and 2 at 2.24 Å) and 6 Re at 2.92 Å. B1 has 7 B (1 at 1.70, 3 at 1.87 and 3 at 1.91 Å) and 1 Re at 2.24 Å. B2 has 4 B (1 at 1.70 and 3 at 1.87 Å) and 3 Re at 2.22 Å.", "Formation energy: −0.205 eV per atom, from hcp Re (space group P6_3/mmc) and α-rhombohedral B (space group R-3m).", "Magnetism: no moments survive from a start with parallel spins.", "Band gap (r²SCAN+rVV10): none, so it is a metal. The density of states at the Fermi level, averaged over about 0.1 eV, is 0.18 per eV per atom.", "In r²SCAN+rVV10 it is a metal with spin–orbit coupling and without it. The coupling raises the density of states at the Fermi level by 0.01 per eV per atom, to 0.19.", "In r²SCAN+rVV10 the coupling raises the formation energy by 0.018 eV per atom, to −0.187."]}, "run_times": {"this_calculation": ["The learned potential PET-MAD, first guess at the structure, which DFT may not use (10 atoms): 10 s on 4 vCPUs (AMD EPYC).", "r²SCAN+rVV10 single point, 4 runs (10 atoms): from 5 s (192 k-points, spin-polarised) to 7 s (1,445 k-points) on 4 vCPUs (AMD EPYC), summing to 22 s.", "r²SCAN+rVV10 relaxation, 2 runs (10 atoms): 6 s (1,445 k-points, 5 steps) and 7 s (676 k-points, 6 steps) on 16 vCPUs (AMD EPYC).", "r²SCAN+rVV10 single point with band energies (10 atoms, 676 k-points, bands at 216 k-points): 5 s on 16 vCPUs (AMD EPYC).", "r²SCAN+rVV10 single point with density of states (10 atoms, 300 k-points, 2,400-point k-mesh for the density of states): 6 s on 4 vCPUs (AMD EPYC).", "r²SCAN+rVV10+SOC single point with density of states (10 atoms, 300 k-points, 2,400-point k-mesh for the density of states): 7 s on 16 vCPUs (AMD EPYC).", "Together these used 9.2 vCPU-minutes."]}}